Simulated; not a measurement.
{"formula": "CaPbBr4", "space_group": "P2/m", "property": "relaxed structure and formation energy", "method": {"name": "r²SCAN+rVV10", "program": "dft", "known_error": "On layered crystals in our tests, it missed measured formation enthalpies by 0.08 eV per atom and volumes by 1.9% on average. Its competing phases and elements may have used any of our builds. Put on one zero, their energies agreed within 0.13 meV per atom in nine of ten, but about one magnetic run in fifty ended in another state."}, "notes": ["A learned potential took the relaxation's first steps, and DFT finished it. No distortion of lower symmetry was looked for, except any that an order of spins or orbitals brings, so the crystal may be unstable against one.", "The values with spin–orbit coupling rest on a further run, with no atom moved. All the others leave it out. In our tests on four compounds of Pb, formation energies lay 0.12 eV per atom below measured enthalpies on average without the coupling, and 0.03 below with it.", "The hull is built from a list of measured and predicted phases of these elements, in the same method. Most of those were relaxed by a learned potential and then loosely by DFT, which in a few left the potential's cell as it was.", "Without spin–orbit coupling, which lowers free atoms of Tl, Pb, Bi and Po, the cohesive energy is too high.", "A label such as Br1 counts that element's sites, in the structure's order.", "The formation energy is relative to fcc Ca, fcc Pb and solid Br₂.", "Our list of phases has no other structure of this formula, so none was compared.", "Without spin–orbit coupling, the gap in r²SCAN+rVV10 of a halide of Tl or Pb is typically about 10% too narrow.", "With spin–orbit coupling a gap in r²SCAN+rVV10 is usually too narrow, so it needn't be nearer the real one than the gap without."], "values": {"formation_energy_eV_per_atom": -1.656, "energy_above_hull_meV_per_atom": 20, "cohesive_energy_eV_per_atom": 3.53, "band_gap_eV": 3.64, "gap_is_direct": false, "least_direct_gap_eV": 3.92, "density_g_per_cm3": 4.66, "volume_Å3_per_atom": 33.67, "magnetic_order": "none", "formation_energy_with_spin_orbit_eV_per_atom": -1.607, "band_gap_with_spin_orbit_eV": 3.06, "least_direct_gap_with_spin_orbit_eV": 3.19, "dimensions_of_bonding": 2, "is_polar": false, "nearest_neighbours_Å": {"Ca–Br": 2.9, "Pb–Br": 3.03}, "neighbours": {"Ca": "6 Br (2 at 2.90 and 4 at 2.91 Å) [CaBr₆ octahedron, angles 85 to 95°]", "Pb": "6 Br at 3.03 Å [PbBr₆ octahedron, angles 84 to 96°]", "Br1": "1 Ca at 2.90 Å and 2 Pb at 3.03 Å", "Br2": "2 Ca at 2.91 Å and 1 Pb at 3.03 Å"}, "lowest_mixture_of_other_formulas": [{"formula": "PbBr2", "space_group": "Pnma", "share_of_atoms": 0.5, "formation_energy_eV_per_atom": -1.055, "structure_is_from": "the Materials Project"}, {"formula": "CaBr2", "space_group": "R-3m", "share_of_atoms": 0.5, "formation_energy_eV_per_atom": -2.298, "structure_is_from": "Alexandria"}], "energy_above_that_mixture_meV_per_atom": 20}, "structure": {"cell": {"a": 6.248, "b": 4.288, "c": 7.541, "beta": 90.71}, "sites": [["Ca", "1a", 0, 0, 0], ["Pb", "1f", 0, 0.5, 0.5], ["Br", "2m", 0.2626, 0, 0.3202], ["Br", "2n", 0.251, 0.5, 0.8462]], "relaxed_in": "r²SCAN+rVV10", "before_relaxation": {"source": "a calculated one from the Open Quantum Materials Database", "space_group": "P2/m", "cell": {"a": 6.873, "b": 4.354, "c": 7.62, "beta": 90.49}, "sites": [["Ca", "1a", 0, 0, 0], ["Pb", "1f", 0, 0.5, 0.5], ["Br", "2m", 0.2369, 0, 0.3195], ["Br", "2n", 0.2277, 0.5, 0.8461]]}}, "notes_on_the_results": {"notes": ["Through its 6 Br, Ca shares edges with 2 Ca and 4 Pb. Through its 6 Br, Pb shares edges with 4 Ca and 2 Pb.", "The strongest bonds, judged by their lengths, form layers, and the shortest contact between those is Br–Br at 3.86 Å.", "The CaBr₂ in the mixture lies 7 meV per atom below a measured form, which is in space group Pnnm (COD 4031227).", "No moments survive from a start with parallel spins.", "The band gap is indirect, from the zone-boundary point k = (0, 0, 0.5) to a point near k = (0.33, 0, 0). The least direct gap lies at the zone-boundary point k = (0, 0, 0.5). Here k is in the reciprocal axes of the conventional cell."]}, "run_times": {"relaxation_and_ground_state": ["The learned potential PET-MAD, first guess at the structure, which DFT may not use (6 atoms): 9 s on 4 vCPUs (AMD EPYC).", "r²SCAN+rVV10 single point, 2 runs (6 atoms): 6 s (32 k-points) and 11 s (48 k-points, spin-polarised) on 4 vCPUs (Intel Xeon).", "r²SCAN+rVV10 relaxation, 2 runs (6 atoms, 48 k-points): 8 s (2 steps) and 20 s (7 steps) on 4 vCPUs (Intel Xeon).", "r²SCAN+rVV10 relaxation (6 atoms, 180 k-points, 2 steps): 10 s on 16 vCPUs (Intel Xeon).", "r²SCAN+rVV10 single point with band energies (6 atoms, 48 k-points, bands at 118 k-points): 9 s on 16 vCPUs (Intel Xeon).", "r²SCAN+rVV10 single point with band energies (6 atoms, 48 k-points, bands at 16 k-points): 10 s on 4 vCPUs (Intel Xeon).", "r²SCAN+rVV10+SOC single point with band energies, 2 runs (6 atoms, 32 k-points): 3 s (bands at 13 k-points) and 10 s (with a search for the band edges over many further k-points) on 16 vCPUs.", "Together these used 13 vCPU-minutes."]}}